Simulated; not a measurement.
{"formula": "CsGdSe2", "space_group": "R-3m", "property": "orbital make-up of the electronic states", "method": {"name": "r²SCAN+rVV10, with Löwdin's projections of the states", "program": "our DFT code", "known_error": "In our tests on 61 crystals, our DFT code and VASP agreed within 0.05 eV on a centre and 1 point on a share nine times in ten, but another choice of orbitals often changes a share by 10 to 60% of itself, and typically moves a centre by 0.1 eV, or by 0.3 for an early metal's d and 0.7 for a metal's p."}, "notes": ["Our DFT code projects the states on free atoms' orbitals, made orthogonal by Löwdin's method, and our own script averages over energy, so counts and shares are approximate.", "A shell's centre is the mean energy of the middle 80% of its filled states, over all its element's atoms, and its marks are the means around their 10% and 90% points. Its count includes its share of the bonds, so a formally empty shell has one too.", "r²SCAN puts Gd's filled 4f states about 3 eV too high, and its empty ones too low.", "Energies are from the valence-band top, and states are counted down to −12 eV, or −17 for Cs 5p, Gd 5d and Se 4p. A shell may have gaps between its marks, so its centre is a mean and needn't be a level. Weight in a distant band can pull a mark far out, and the centre too.", "The shares of the highest filled and the lowest empty state are means over any states that are degenerate with them. Those within 0.3 eV can differ, since a flatter band nearby can outweigh that state.", "The rest of the states lies in shells that aren't named, such as most elements' outer s, or in no orbital, as between the atoms. Most metals' empty p shells aren't projected on, so their neighbours' counts and shares take in part of that weight.", "The empty d shell of Cs isn't projected on, so the other atoms' shares take in part of that weight.", "The d shell of Gd is wide enough to take in part of the neighbours' states, so its weight in the filled states can be too high.", "These states are calculated without spin–orbit coupling, which would split Cs 5p, Gd 4f and Se 4p.", "The remaining notes are on the crystal's structure and ground state.", "The gap in r²SCAN+rVV10 is typically 20 to 30% too narrow, by our tests.", "r²SCAN+rVV10 can choose the wrong magnetic order, or give one to a crystal that really has none."], "values": {"filled_shells": {"Cs 5p": {"electrons_per_atom": 6.0, "centre_eV": -8.21, "lower_mark_eV": -8.7, "upper_mark_eV": -8.0}, "Gd 5d": {"electrons_per_atom": 1.8, "centre_eV": null, "lower_mark_eV": null, "upper_mark_eV": -1.0}, "Gd 4f": {"electrons_per_atom": 7.1, "centre_eV": -4.28, "lower_mark_eV": -4.3, "upper_mark_eV": -4.3}, "Se 4p": {"electrons_per_atom": 4.9, "centre_eV": -1.39, "lower_mark_eV": -2.5, "upper_mark_eV": -0.5}}, "shares_within_0.3_eV_of_the_valence_band_top_percent": {"Se 4p": 91, "Gd 4f": 3, "Gd 5d": 2, "the rest": 3}, "shares_within_0.3_eV_of_the_conduction_band_bottom_percent": {"Gd 5d": 60, "Gd 4f": 8, "Se 4p": 5, "the rest": 27}, "shares_of_the_highest_filled_state_percent": {"Se 4p": 94, "Gd 4f": 5, "the rest": 1}, "shares_of_the_lowest_empty_state_percent": {"Gd 5d": 65, "Se 4p": 5, "the rest": 31}}, "structure": {"cell": {"a": 4.256, "c": 24.956}, "sites": [["Cs", "3a", 0, 0, 0], ["Gd", "3b", 0, 0, 0.5], ["Se", "6c", 0, 0, 0.2294]], "relaxed_in": "r²SCAN+rVV10", "starting_structure": "a calculated one from the Alexandria database"}, "ground_state": {"method": "r²SCAN+rVV10", "program": "our DFT code", "energy_above_hull_meV_per_atom": 0, "magnetic_order": "antiferromagnetic"}, "notes_on_the_results": {"notes": ["Part of Gd 5d lies far down, among the s bands, which pull its lower mark down to −10.9 eV, and can pull its centre too, which comes out at −2.54 eV, so neither is given as a value.", "The highest energy at which Cs 5p holds most of the states is −7.85 eV, and the next band begins 3.50 eV above that."]}, "run_times": {"this_property": ["Our DFT code, r²SCAN+rVV10 single point with density of states (8 atoms, 144 k-points, 1,568-point k-mesh for the density of states, spin-polarised): 66 s on 16 vCPUs (Intel Xeon)."]}}